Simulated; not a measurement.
{"formula": "Ca6CoN5", "space_group": "P6_3/mcm", "property": "dielectric response", "method": {"name": "r²SCAN finite displacements for the vibrations and the Born charges, by forces and Berry phases, and HSE06 perturbation theory for the electronic permittivity, at 0 K, in its magnetic order and averaged over that order's domains", "program": "dft", "known_error": "In our tests of this method on magnetic insulators in which HSE06 gave a value, most of them with a U, the electronic permittivity was typically 5% from the measured one (12 crystals, whose mean errors reached 10%), and the static one typically 7% (15, many measured at room temperature, whose mean errors reached 21%)."}, "notes": ["Perturbation theory here doesn't take r²SCAN with spin, so the electronic permittivity is HSE06's, on the same structure.", "The indices and the reflectance, at normal incidence, hold well below the gap and above the vibrations, and the polarisability is by Clausius and Mossotti's relation. A single permittivity is a mean over directions, and the single index and the reflectance follow from the mean electronic permittivity. The principal indices are listed lowest first, and the birefringence is their spread.", "Tensors have x along a and y in the plane of a and b, and a Born tensor is that of the atom at its site's listed position, with a row for each direction of the field. An element's sites are numbered in the structure's order.", "The listed frequencies are harmonic, at Γ and transverse, with each degenerate set given once. Stability away from Γ wasn't calculated.", "The remaining notes are on the crystal's structure and ground state.", "r²SCAN can choose the wrong magnetic order, or give one to a crystal that really has none."], "caution": "Some of these results are doubtful; see the notes after them.", "structure": {"cell": {"a": 6.234, "c": 12.082}, "sites": [["Ca", "12k", 0.4003, 0, 0.1221], ["Co", "2a", 0, 0, 0.25], ["N", "4d", "1/3", "2/3", 0], ["N", "6g", 0.7085, 0, 0.25]], "relaxed_in": "r²SCAN", "starting_structure": "a guess, made by putting other elements into another crystal's structure, and relaxing or resizing it with learned potentials"}, "values": {"static_permittivity": 13.3, "electronic_permittivity": 5.14, "ionic_permittivity": 8.16, "refractive_index": 2.27, "principal_refractive_indices": [2.12, 2.337, 2.337], "birefringence": 0.218, "reflectance_below_the_gap": 0.15, "electronic_polarisability_Å3_per_formula_unit": 28.1, "static_permittivity_tensor": [[13.6, 0, 0], [0, 13.6, 0], [0, 0, 12.7]], "electronic_permittivity_tensor": [[5.46, 0, 0], [0, 5.46, 0], [0, 0, 4.49]], "born_charges_e": [{"site": "Ca", "mean": 2.14, "tensor": [[2.24, 0, -0.13], [0, 1.99, 0], [-0.27, 0, 2.2]]}, {"site": "Co", "mean": 0.49, "tensor": [[1.45, 0, 0], [0, 1.45, 0], [0, 0, -1.43]]}, {"site": "N1", "mean": -2.97, "tensor": [[-2.89, 0, 0], [0, -2.89, 0], [0, 0, -3.14]]}, {"site": "N2", "mean": -2.47, "tensor": [[-3.62, 0, 0], [0, -1.96, 0], [0, 0, -1.83]]}], "infrared_active_frequencies_cm-1": [117, 177, 203, 219, 267, 287, 318, 371, 478, 656], "permittivity_that_each_adds": [0.0, 1.61, 0.79, 0.32, 0.74, 1.68, 1.08, 1.16, 0.27, 0.49], "other_optical_frequencies_cm-1": [64, 94, 118, 134, 143, 164, 178, 184, 188, 192, 214, 219, 234, 237, 238, 244, 261, 261, 270, 271, 271, 300, 308, 320, 335, 339, 361, 365, 366, 401, 431, 436, 550, 658, 700, 701], "highest_polar_longitudinal_frequency_cm-1": 714}, "ground_state": {"method": "r²SCAN", "program": "dft", "energy_above_hull_meV_per_atom": 0, "magnetic_order": "antiferromagnetic"}, "notes_on_the_results": {"notes": ["Of the 8.16 that the ions add to the mean permittivity, 1.68 comes from the vibration at 287 cm⁻¹ (kinetic energy 78% N and 18% Ca), 1.61 from that at 177 cm⁻¹ (40% Ca, 40% Co and 20% N) and 1.16 from that at 371 cm⁻¹ (84% N and 12% Ca). The polar vibrations' mean frequency, weighted by what each adds and taken over inverse squares, is 251 cm⁻¹.", "The lowest optical vibration's kinetic energy is 86% Ca and 14% N, and the highest one's 100% N.", "Where the gap without exact exchange is narrow or closed, as it is here, HSE06's electronic permittivity can be far off.", "The structure's symmetry forbids piezoelectricity.", "For comparison, the crystal was relaxed again and calculated wholly in PBEsol, with a U of 3.32 eV on Co. Its volume there is 1.9% smaller. Its gap on the k-mesh is then 0.83 eV. That gives a mean electronic permittivity of 6.57 and a static one of 15.6, with the lowest vibration at 59 cm⁻¹. That relaxation, and any run in PBEsol with phonons or Berry phases, count in this record's times, but not in its values.", "The remaining notes are on the crystal's structure and ground state.", "Without a U, the gap in r²SCAN of a compound with moments on an open d shell can be several times too narrow."]}, "run_times": {"this_property": ["r²SCAN finite-difference Γ-point phonons with their ground state (48 atoms, 45 k-points, spin-polarised): 27 min on 16 vCPUs (Intel Xeon).", "r²SCAN single point with Berry-phase polarisation, 24 runs (48 atoms, 72 k-points, spin-polarised): 71 s to 5.9 min each on 16 vCPUs, summing to 82 min.", "HSE06 single point (48 atoms, 12 k-points, spin-polarised): 3.0 min on 16 vCPUs (Intel Xeon).", "HSE06 DFPT permittivity and Born charges with their ground state (48 atoms, 12 k-points, further k-points of its own for the field's response, spin-polarised): 54 min on 32 vCPUs (Intel Xeon).", "PBEsol+U single point, 2 runs (48 atoms, 12 k-points, spin-polarised): 27 to 35 s each on 4 vCPUs (AMD EPYC).", "PBEsol+U single point, 2 runs (48 atoms, spin-polarised): 23 s (54 k-points) and 31 s (64 k-points) on 16 vCPUs (AMD EPYC).", "PBEsol+U search for the lowest filling of the orbitals (48 atoms, 4 k-points, spin-polarised, light settings): 39 s on 4 vCPUs (AMD EPYC).", "PBEsol+U relaxation (48 atoms, 24 k-points, spin-polarised, 5 steps): 28 s on 16 vCPUs (AMD EPYC).", "PBEsol+U single point with band energies, 2 runs (48 atoms, 54 k-points, spin-polarised): 35 s (bands at 10 k-points) and 79 s (bands at 53 k-points) on 16 vCPUs (AMD EPYC).", "PBEsol+U DFPT Γ-point phonons, permittivity and Born charges with their ground state (48 atoms, 45 k-points, further k-points of its own for the field's response, spin-polarised): 8.3 min on 16 vCPUs (AMD EPYC).", "Together these used 61 vCPU-hours."]}}